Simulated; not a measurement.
{"formula": "C7H6Cl2O3S", "space_group": "P-1", "property": "spin–orbit splittings at the band edges", "method": {"name": "r²SCAN with spin–orbit coupling", "program": "dft", "known_error": "In our tests on 11 semiconductors with no atom heavier than tellurium, r²SCAN's split-off energies were typically 5% under the measured ones (in Carrier and Wei, arXiv:cond-mat/0403409), while its gaps are usually too narrow, and its spin splittings have had only one test against measurement (Sakano et al., arXiv:1205.3005)."}, "notes": ["The bands, and so the gap, were made self-consistent with spin–orbit coupling, with no atom moved.", "The crystal has an inversion, which with time reversal keeps every level twofold, so no band's spins are split.", "Coordinates of k are in the reciprocal axes of the conventional cell.", "The remaining notes are on the crystal's structure and ground state.", "In a crystal of molecules, the gap in r²SCAN+rVV10 was typically 35 to 45% narrower than by G₀W₀ in our tests."], "values": {"r²SCAN_gap_without_the_coupling_eV": 2.54, "r²SCAN_gap_with_the_coupling_eV": 2.54, "valence_top_at": "zone-boundary point k = (0, 0.5, 0.5)", "conduction_bottom_at": "near k = (0.42, 0.25, 0.58)", "valence_spin_splitting_meV": 0, "valence_spin_splitting_coefficient_α_eV_Å": 0, "conduction_spin_splitting_meV": 0, "conduction_spin_splitting_coefficient_α_eV_Å": 0}, "structure": {"cell": {"a": 6.084, "b": 8.031, "c": 10.243, "alpha": 74.56, "beta": 77.97, "gamma": 71.21}, "sites": [["C", "2i", 0.0438, 0.4912, 0.2312], ["C", "2i", 0.107, 0.622, 0.1015], ["C", "2i", 0.1101, 0.1696, 0.3598], ["C", "2i", 0.1256, 0.5915, 0.3159], ["C", "2i", 0.1531, 0.7408, 0.1835], ["C", "2i", 0.2026, 0.2989, 0.2414], ["C", "2i", 0.4442, 0.303, 0.2586], ["H", "2i", 0.0013, 0.3548, 0.6028], ["H", "2i", 0.1426, 0.5008, 0.7472], ["H", "2i", 0.192, 0.9286, 0.4669], ["H", "2i", 0.2126, 0.2511, 0.1489], ["H", "2i", 0.4455, 0.8294, 0.6998], ["H", "2i", 0.4648, 0.64, 0.838], ["O", "2i", 0.0921, 0.7907, 0.5816], ["O", "2i", 0.1362, 0.6264, 0.9819], ["O", "2i", 0.2639, 0.0136, 0.3908], ["S", "2i", 0.3874, 0.4429, 0.3823], ["Cl", "2i", 0.0875, 0.0608, 0.8149], ["Cl", "2i", 0.4218, 0.7937, 0.1289]], "relaxed_in": "r²SCAN+rVV10", "starting_structure": "a measured one from the Crystallography Open Database"}, "ground_state": {"method": "r²SCAN+rVV10", "program": "dft", "energy_above_hull_meV_per_atom": 278, "magnetic_order": "none"}, "notes_on_the_results": {"notes": ["Without the coupling, neither edge is a threefold level that lies clear of the other bands, so no split-off energy is given."]}, "run_times": {"this_property": ["r²SCAN single point, 2 runs (38 atoms): 6 s (24 k-points) and 12 s (90 k-points) on 16 vCPUs (AMD EPYC).", "r²SCAN single point with band energies, 3 runs (38 atoms, 24 k-points): from 7 s (bands at 15 k-points) to 18 s (bands at 92 k-points) on 16 vCPUs (AMD EPYC), summing to 36 s.", "r²SCAN+SOC single point with band energies (38 atoms, 24 k-points, with a search for the band edges over many further k-points): 22 s on 16 vCPUs (AMD EPYC).", "Together these used 20 vCPU-minutes."]}}